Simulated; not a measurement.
{"formula": "Cs2Na12S7", "space_group": "P-3", "property": "refractive index and optical absorption", "method": {"name": "r²SCAN by independent particles, moved to HSE06's gap, without excitons, local fields, phonons or spin–orbit coupling", "program": "dft", "known_error": "In our tests on 54 crystals with direct gaps over 1.2 eV, it missed the refractive index measured below the gap by 3% on average, while Abbe numbers were about a quarter too high, and absorption near the edge was often only half the measured."}, "notes": ["The onsets share the error of HSE06's gap. In our tests on 150 semiconductors to which it gave 1 to 4 eV, HSE06 missed the measured gap by 0.3 eV on average, and was up to about 1 eV too narrow in ionic ones.", "The remaining notes are on the crystal's structure and ground state.", "The gap in r²SCAN is typically 20 to 30% too narrow, by our tests."], "structure": {"cell": {"a": 11.352, "c": 4.501}, "sites": [["Cs", "2d", "1/3", "2/3", 0.2468], ["Na", "6g", 0.0592, 0.4348, 0.7511], ["Na", "6g", 0.1159, 0.2499, 0.245], ["S", "1a", 0, 0, 0], ["S", "6g", 0.1041, 0.7031, 0.7435]], "relaxed_in": "r²SCAN", "starting_structure": "a calculated one from the Alexandria database"}, "values": {"refractive_index_at_long_wavelengths": 1.9, "electronic_permittivity": 3.62, "refractive_index_at_589_nm": 1.98, "refractive_index_at_589_nm_by_polarisation": {"across c": 1.98, "along c": 1.99}, "birefringence_at_long_wavelengths": 0.001, "birefringence_at_589_nm": 0.004, "abbe_number": 15, "onset_of_direct_absorption_at_1_per_μm_eV": 3.31, "onset_above_band_gap_eV": 0.47, "onset_of_direct_absorption_at_10_per_μm_eV": 4.28, "direct_absorption_at_589_nm_per_μm": 0, "efficiency_of_an_ideal_solar_cell_0.5_μm_thick_by_direct_absorption_percent": 2.8}, "ground_state": {"method": "r²SCAN", "program": "dft", "energy_above_hull_meV_per_atom": 27, "magnetic_order": "none"}, "notes_on_the_results": {"notes": ["Every transition is moved up by 0.36 eV, which makes the least direct gap 2.84 eV, as in HSE06. That is also its band gap.", "The transition across r²SCAN's least direct gap, at Γ, is weak: its Kane energy 2|p|²/m is 0.36 eV, as a mean over polarisations (0.00 across c and 1.1 along c). The first transition at that point whose mean Kane energy is 1 eV or more lies 0.45 eV higher.", "Direct absorption that is under 1 per μm, but can still matter in a thick piece, begins at the least direct gap of 2.84 eV.", "Some polarisation reaches 1 per μm at 3.10 eV, and at 3.32 eV all of them do, a spread of 0.22 eV. By axis, it is first reached at 3.32 eV across c and 3.10 eV along c.", "Up to 10 eV, the mean ε₂, smoothed by 0.1 eV, has a peak of 7.1 at 5.7 eV.", "Sunlight (AM1.5G) offers 2.8 mA/cm² above the band gap of 2.84 eV, of which a film 500 nm thick on a mirror, with no reflection at its front, absorbs 1.2. With only the radiative loss of a perfect absorber with that gap, a film's efficiency would be 2.8%."]}, "run_times": {"this_property": ["HSE06 single point with band energies (21 atoms, 20 k-points, bands at 2 k-points): 20 s on 16 vCPUs (AMD EPYC).", "r²SCAN single point with independent-particle optics (21 atoms, 45 k-points, 177 bands, k·p interpolation between the k-points): 77 s on 4 vCPUs (Intel Xeon).", "r²SCAN single point with independent-particle optics (21 atoms, 45 k-points, 1 k-point for the optics, 36 empty bands): 21 s on 4 vCPUs (Intel Xeon).", "Together these used 12 vCPU-minutes."]}}